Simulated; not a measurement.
{"formula": "C10H6Cl6CoN2", "space_group": "P-4b2", "property": "magnetic ground state among collinear orders", "method": {"name": "r²SCAN+rVV10", "program": "dft", "known_error": "On insulators without a U in our tests, it told rightly whether a magnet has a net moment or is an antiferromagnet in 124 of 135, missed measured ordered moments by 0.4 μB on average, and gave an order to 9 of 22 that really have none. Its competing phases and elements may have used one too. Put on one zero, their energies agreed within 0.13 meV per atom in nine of ten, but about one magnetic run in fifty ended in another state."}, "notes": ["The moments are spins alone, and a site's is that within a sphere whose radius is about 0.4 of its atom's shortest bond.", "Without a U, the gap in r²SCAN+rVV10 of a compound with moments on an open d shell can be several times too narrow."], "caution": "Some of these results are doubtful; see the notes after them.", "values": {"magnetic_order": "antiferromagnetic", "kind_of_order_is_decided_in_this_method": true, "net_moment_μB_per_formula_unit": 0.0, "site_moments_μB": {"Co": [2.55, -2.55]}, "list_of_orders": [{"order": "the ground state's order (spins opposed in all of the Co–Co pairs at 3.60 Å and half at 9.61 Å)", "energy_meV_per_magnetic_atom": -33}, {"order": "parallel spins", "energy_meV_per_magnetic_atom": 0}, {"order": "spins opposed in all of the Co–Co pairs at 3.60 Å and all at 9.61 Å", "energy_meV_per_magnetic_atom": 91}, {"order": "spins opposed in all of the Co–Co pairs at 3.60 Å and none at 9.61 Å", "energy_meV_per_magnetic_atom": 91}]}, "structure": {"cell": {"a": 13.591, "c": 3.597}, "sites": [["Co", "2c", 0, 0.5, 0], ["C", "4g", 0.243, 0.743, 0], ["C", "8i", 0.0901, 0.296, 0.1025], ["C", "8i", 0.1614, 0.223, 0.1103], ["N", "4g", 0.3882, 0.8882, 0], ["H", "4g", 0.1867, 0.6867, 0], ["H", "8i", 0.015, 0.281, 0.1841], ["Cl", "4h", 0.0861, 0.5861, 0.5], ["Cl", "8i", 0.1066, 0.87, 0.7389]], "relaxed_in": "r²SCAN+rVV10", "starting_structure": "a measured one from the Crystallography Open Database"}, "ground_state": {"method": "r²SCAN+rVV10", "program": "dft", "energy_above_hull_meV_per_atom": 232}, "notes_on_the_results": {"notes": ["By their coarse meshes of k-points, the list's energies can be several meV off.", "Spins are opposed in all of the Co–Co pairs at 3.60 Å. The spins form (101) layers 1.7 Å apart, two up and two down.", "This is the lowest state found from 12 collinear starts. The list's distances and energies, per Co, are from rougher runs with fewer k-points, on one structure close to the final one. With the two compared states relaxed and with the full k-points, this state lies 35 meV per Co below parallel spins. The list leaves out further states, from +160 up.", "In its magnetic order, a distortion strains the crystal by up to 0.3% and shifts atoms by up to 0.03 Å, which is averaged out in the structure that is given."]}}